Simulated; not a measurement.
{"formula": "KThO(AsO4)", "space_group": "C2/c", "property": "spin–orbit splittings at the band edges", "method": {"name": "r²SCAN with spin–orbit coupling", "program": "dft", "known_error": "In our tests on 11 semiconductors with no atom heavier than tellurium, r²SCAN's split-off energies were typically 5% under the measured ones (in Carrier and Wei, arXiv:cond-mat/0403409), while its gaps are usually too narrow, and its spin splittings have had only one test against measurement (Sakano et al., arXiv:1205.3005)."}, "notes": ["The bands, and so the gap, were made self-consistent with spin–orbit coupling, with no atom moved.", "The crystal has an inversion, which with time reversal keeps every level twofold, so no band's spins are split.", "Coordinates of k are in the reciprocal axes of the conventional cell.", "The remaining notes are on the crystal's structure and ground state.", "The gap in r²SCAN is typically 20 to 30% too narrow, by our tests.", "With spin–orbit coupling a gap in r²SCAN is usually too narrow, so it needn't be nearer the real one than the gap without."], "structure": {"cell": {"a": 7.528, "b": 9.937, "c": 8.167, "beta": 114.1}, "sites": [["K", "4e", 0, 0.3341, 0.25], ["Th", "4a", 0, 0, 0], ["As", "4e", 0, 0.6813, 0.25], ["O", "4e", 0, 0.075, 0.25], ["O", "8f", 0.0919, 0.2196, 0.6339], ["O", "8f", 0.173, 0.4206, 0.8949]], "relaxed_in": "r²SCAN", "starting_structure": "a calculated one from the Alexandria database"}, "values": {"r²SCAN_gap_without_the_coupling_eV": 3.54, "r²SCAN_gap_with_the_coupling_eV": 3.41, "valence_top_at": "zone-boundary point k = (0.5, 0.5, 0)", "conduction_bottom_at": "Γ", "valence_spin_splitting_meV": 0, "valence_spin_splitting_coefficient_α_eV_Å": 0, "conduction_spin_splitting_meV": 0, "conduction_spin_splitting_coefficient_α_eV_Å": 0}, "ground_state": {"method": "r²SCAN", "program": "dft", "energy_above_hull_meV_per_atom": 88, "magnetic_order": "none"}, "notes_on_the_results": {"notes": ["Without the coupling, neither edge is a threefold level that lies clear of the other bands, so no split-off energy is given."]}, "run_times": {"this_property": ["r²SCAN+SOC single point with band energies (16 atoms, 36 k-points, with a search for the band edges over many further k-points): 18 s on 16 vCPUs (Intel Xeon)."]}}